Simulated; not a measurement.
{"formula": "C12H20O5", "space_group": "C2", "property": "spin–orbit splittings at the band edges", "method": {"name": "r²SCAN with spin–orbit coupling", "program": "dft", "known_error": "In our tests on 11 semiconductors with no atom heavier than tellurium, r²SCAN's split-off energies were typically 5% under the measured ones (in Carrier and Wei, arXiv:cond-mat/0403409), while its gaps are usually too narrow, and its spin splittings have had only one test against measurement (Sakano et al., arXiv:1205.3005)."}, "notes": ["The bands, and so the gap, were made self-consistent with spin–orbit coupling, with no atom moved.", "Coordinates of k are in the reciprocal axes of the conventional cell.", "The remaining notes are on the crystal's structure and ground state.", "In a crystal of molecules, the gap in r²SCAN+rVV10 was typically 35 to 45% narrower than by G₀W₀ in our tests."], "structure": {"cell": {"a": 16.637, "b": 4.856, "c": 15.941, "beta": 113.89}, "sites": [["C", "4c", 0.0652, 0, 0.2506], ["C", "4c", 0.1059, 0.3623, 0.6697], ["C", "4c", 0.1042, 0.9347, 0.1809], ["C", "4c", 0.1218, 0.443, 0.8328], ["C", "4c", 0.1167, 0.8721, 0.3451], ["C", "4c", 0.1294, 0.5237, 0.992], ["C", "4c", 0.1341, 0.4412, 0.5921], ["C", "4c", 0.1568, 0.5111, 0.7611], ["C", "4c", 0.1694, 0.59, 0.9238], ["C", "4c", 0.1901, 0.0838, 0.2037], ["C", "4c", 0.208, 0.9842, 0.387], ["C", "4c", 0.2243, 0.3357, 0.6116], ["H", "4c", 0.0015, 0.6058, 0.6213], ["H", "4c", -0.0025, 0.9243, 0.2248], ["H", "4c", 0.0519, 0.4942, 0.805], ["H", "4c", 0.0617, 0.5994, 0.9675], ["H", "4c", 0.0444, 0.101, 0.3925], ["H", "4c", 0.0627, 0.223, 0.2583], ["H", "4c", 0.0588, 1.0087, 0.1133], ["H", "4c", 0.0866, 0.3353, 0.5311], ["H", "4c", 0.1096, 0.7814, 0.517], ["H", "4c", 0.1153, 0.1402, 0.6809], ["H", "4c", 0.1263, 0.2195, 0.8439], ["H", "4c", 0.1138, 0.7139, 0.1766], ["H", "4c", 0.1198, 0.6486, 0.3376], ["H", "4c", 0.1671, 0.6126, 0.0595], ["H", "4c", 0.1273, 0.3008, 0.0014], ["H", "4c", 0.1571, 0.7333, 0.75], ["H", "4c", 0.1677, 0.8128, 0.9119], ["H", "4c", 0.2157, 0.2017, 0.405], ["H", "4c", 0.2389, 0.5321, 0.9525], ["H", "4c", 0.2341, 0.1203, 0.6322], ["O", "4c", 0.0143, 0.4128, 0.6402], ["O", "4c", 0.0683, 0.9129, 0.4017], ["O", "4c", 0.1241, 0.7301, 0.5807], ["O", "4c", 0.2003, 0.3282, 0.2189], ["O", "4c", 0.2463, 0.4116, 0.7953]], "relaxed_in": "r²SCAN+rVV10", "starting_structure": "a measured one from the Crystallography Open Database"}, "values": {"r²SCAN_gap_without_the_coupling_eV": 4.83, "r²SCAN_gap_with_the_coupling_eV": 4.83, "valence_top_at": "Γ", "conduction_bottom_at": "zone-boundary point k = (1, 0, 0)", "valence_spin_splitting_meV": 0, "valence_spin_splitting_coefficient_α_eV_Å": "under 0.05", "conduction_spin_splitting_meV": 0, "conduction_spin_splitting_coefficient_α_eV_Å": "under 0.05"}, "ground_state": {"method": "r²SCAN+rVV10", "program": "dft", "energy_above_hull_meV_per_atom": 158, "magnetic_order": "none"}, "notes_on_the_results": {"notes": ["Without the coupling, neither edge is a threefold level that lies clear of the other bands, so no split-off energy is given.", "Spins at the valence edge: the band's two branches lie within 1 meV of each other. Near Γ they have no splitting that is linear in k, or one with a coefficient under 0.05 eV Å.", "Spins at the conduction edge: the band's two branches lie within 1 meV of each other. Near the zone-boundary point k = (1, 0, 0) they have no splitting that is linear in k, or one with a coefficient under 0.05 eV Å.", "The remaining notes are on the crystal's structure and ground state.", "Its volume ends 6% smaller than in the measured structure from which it began. The calculation leaves out thermal and zero-point expansion."]}, "run_times": {"this_property": ["r²SCAN single point, 2 runs (74 atoms): 9 s (25 k-points) and 21 s (100 k-points) on 16 vCPUs (AMD EPYC).", "r²SCAN single point with band energies, 2 runs (74 atoms, 25 k-points): 19 s (bands at 34 k-points) and 81 s (bands at 63 k-points) on 16 vCPUs.", "r²SCAN+SOC single point with band energies (74 atoms, 25 k-points, with a search for the band edges over many further k-points): 4.6 min on 16 vCPUs (Intel Xeon).", "Together these used 1.8 vCPU-hours."]}}